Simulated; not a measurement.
{"formula": "Ba2Pb2YCu3O8", "space_group": "P222_1", "property": "electric field gradients and quadrupole couplings", "method": {"name": "r²SCAN+U (U = 3 eV on Cu)", "program": "dft", "known_error": "In our tests on 74 crystals, none a known magnet or with a U, 83 quadrupole couplings lay typically 10% from the measured ones, but small ones can be far off, and in four salts with nearly degenerate d orbitals Fe's Mössbauer splittings were mostly 1.6 to 3 times too large."}, "notes": ["The gradients are for atoms at rest. Vzz is the tensor's principal value of largest size. A coupling is the size of eQVzz/h, for the isotope's tabulated quadrupole moment Q (Stone, IAEA, INDC(NDS)-0833, 2021). A site's number counts its element's sites in the structure's order.", "Spin–orbit coupling is left out, which can move the gradients at and beside Pb. In our tests it moved some heavy elements' by next to nothing, and Bi's in Bi₂Se₃ by over half.", "We haven't compared a gradient at Pb with measurement, so the known error doesn't cover it.", "The gradients are those of the magnetic state, whose order, uneven filling of the orbitals or slight distortion can give a site a gradient or an asymmetry that the structure's symmetry forbids. Where it makes a site's atoms differ, the largest is given. An NQR line leaves out the hyperfine field of that order, which would split it.", "The remaining notes are on the crystal's structure and ground state.", "In our tests on ten oxides and oxychlorides of divalent Cu, the gap in r²SCAN with a U missed measured ones by 0.4 eV on average, and was from 1.0 too narrow to 0.4 too wide.", "r²SCAN+U can choose the wrong magnetic order, or give one to a crystal that really has none.", "Where Cu is beyond divalent, the gap and the moments can be false: r²SCAN with a U gave both to LaCuO₃, whose films are paramagnetic metals (Wang et al., arXiv:2504.07369, 2025)."], "caution": "The crystal's structure or ground state is in some doubt; see the notes after the results.", "structure": {"cell": {"a": 5.448, "b": 16.372, "c": 5.5}, "sites": [["Ba", "4e", 0.2508, 0.2219, 0.0006], ["Pb", "4e", 0.2369, 0.3885, 0.4862], ["Y", "2a", 0.25, 0, 0], ["Cu", "2b", 0.233, 0.5, 0], ["Cu", "4e", 0.2499, 0.0997, 0.5001], ["O", "2c", 0, 0.0872, 0.25], ["O", "2c", 0, 0.9131, 0.25], ["O", "2d", 0.5, 0.0873, 0.25], ["O", "2d", 0.5, 0.9132, 0.25], ["O", "4e", 0.2168, 0.3889, 0.0672], ["O", "4e", 0.2484, 0.2555, 0.5023]], "relaxed_in": "r²SCAN+U (U = 3 eV on Cu)", "starting_structure": "a calculated one from the Materials Project"}, "values": {"sites": {"Ba": {"Vzz_1e21_V_per_m2": 2.47, "asymmetry": 0.65, "isotope": "137Ba", "quadrupole_coupling_size_MHz": 14.1, "highest_NQR_line_MHz": 7.51}, "Pb": {"Vzz_1e21_V_per_m2": -46.0, "asymmetry": 0.76}, "Y": {"Vzz_1e21_V_per_m2": -1.52, "asymmetry": 0.41}, "Cu1": {"Vzz_1e21_V_per_m2": -12.6, "asymmetry": 0.06, "Vzz_axis": "towards a neighbouring O", "isotope": "63Cu", "quadrupole_coupling_size_MHz": 66.8, "highest_NQR_line_MHz": 33.4}, "Cu2": {"Vzz_1e21_V_per_m2": -8.33, "asymmetry": 0.03, "Vzz_axis": "along b", "isotope": "63Cu", "quadrupole_coupling_size_MHz": 44.3, "highest_NQR_line_MHz": 22.2}, "O1": {"Vzz_1e21_V_per_m2": 9.99, "asymmetry": 0.24, "isotope": "17O", "quadrupole_coupling_size_MHz": 6.18, "highest_NQR_line_MHz": 1.83}, "O2": {"Vzz_1e21_V_per_m2": 10.0, "asymmetry": 0.24, "isotope": "17O", "quadrupole_coupling_size_MHz": 6.19, "highest_NQR_line_MHz": 1.84}, "O3": {"Vzz_1e21_V_per_m2": 9.99, "asymmetry": 0.24, "isotope": "17O", "quadrupole_coupling_size_MHz": 6.18, "highest_NQR_line_MHz": 1.83}, "O4": {"Vzz_1e21_V_per_m2": 9.99, "asymmetry": 0.24, "isotope": "17O", "quadrupole_coupling_size_MHz": 6.19, "highest_NQR_line_MHz": 1.83}, "O5": {"Vzz_1e21_V_per_m2": -2.69, "asymmetry": 0.66, "isotope": "17O", "quadrupole_coupling_size_MHz": 1.66, "highest_NQR_line_MHz": 0.466}, "O6": {"Vzz_1e21_V_per_m2": 6.86, "asymmetry": 0.11, "isotope": "17O", "quadrupole_coupling_size_MHz": 4.25, "highest_NQR_line_MHz": 1.27}}}, "ground_state": {"method": "r²SCAN+U", "program": "dft", "energy_above_hull_meV_per_atom": 0, "magnetic_order": "antiferromagnetic"}, "notes_on_the_results": {"notes": ["By Löwdin's projections, Cu1's d orbitals hold 9.70 electrons, and dxy + dx²−y² − (dxz + dyz)/2 − dz² is +0.24, with z along the axis of Vzz; Cu2's d orbitals hold 9.33 electrons, and dxy + dx²−y² − (dxz + dyz)/2 − dz² is −0.55, with z along the axis of Vzz. These counts move charge from anions to cations, so they compare only between sites with like neighbours, and to about 0.03 electron. A positive imbalance makes Vzz more positive, but uneven p orbitals, which aren't counted, often outweigh it.", "The remaining notes are on the crystal's structure and ground state.", "The electrons with a U may settle in several states, and this is the lowest that a search found in this cell."]}, "run_times": {"this_property": ["r²SCAN+U single point with electric field gradients (32 atoms, 100 k-points, spin-polarised): 3.3 min on 16 vCPUs (AMD EPYC).", "r²SCAN+U single point (32 atoms, 100 k-points, spin-polarised): 3.9 min on 16 vCPUs (AMD EPYC).", "Together these used 1.9 vCPU-hours."]}}